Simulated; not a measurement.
{"formula": "K2FeF5", "space_group": "C2/m", "property": "relaxed structure and formation energy", "method": {"name": "r²SCAN+U (U = 2.5 eV on Fe)", "program": "dft", "known_error": "On oxides and halides with a U in our tests, it missed measured formation enthalpies by 0.03 eV per atom and volumes by 1% on average. Its competing phases and elements may have used any of our builds. Put on one zero, their energies agreed within 0.13 meV per atom in nine of ten, but about one magnetic run in fifty ended in another state."}, "notes": ["A learned potential took the relaxation's first steps, and DFT finished it. No distortion of lower symmetry was looked for, except any that an order of spins or orbitals brings, so the crystal may be unstable against one.", "The hull is built from a list of measured and predicted phases of these elements, in the same method. Most of those were relaxed by a learned potential and then loosely by DFT, which in a few left the potential's cell as it was.", "The energies of the metals with a U, and of O₂, F₂ and Cl₂, each have a shift that is fitted to measured formation enthalpies.", "In our tests on fluorides of Cr and Co, the method favoured the metal's higher valence by about 0.2 eV per metal atom, which bears on the energy above the hull.", "A label such as K1 counts that element's sites, in the structure's order.", "The formation energy is relative to bcc K, Fe's fitted energy and F₂'s fitted energy.", "In our tests on five chlorides and bromides, the gap in r²SCAN with a U was up to 1.5 eV too narrow. We have tested no fluoride, whose gap may be several eV too narrow.", "r²SCAN+U can choose the wrong magnetic order, or give one to a crystal that really has none."], "structure": {"cell": {"a": 13.051, "b": 5.716, "c": 7.259, "beta": 118.4}, "sites": [["K", "4i", 0.0276, 0, 0.7542], ["K", "4i", 0.3329, 0, 0.7282], ["Fe", "4i", 0.313, 0, 0.2224], ["F", "4e", 0.25, 0.25, 0], ["F", "4i", 0.1576, 0, 0.1937], ["F", "4i", 0.4438, 0, 0.1708], ["F", "8j", 0.1357, 0.2579, 0.5748]], "relaxed_in": "r²SCAN+U (U = 2.5 eV on Fe)", "before_relaxation": {"source": "a measured one from the Crystallography Open Database", "space_group": "C2/m", "cell": {"a": 13.092, "b": 5.731, "c": 7.311, "beta": 118.24}, "sites": [["K", "4i", 0.0227, 0, 0.7484], ["K", "4i", 0.3339, 0, 0.7303], ["Fe", "4i", 0.3124, 0, 0.2189], ["F", "4e", 0.25, 0.25, 0], ["F", "4i", 0.1603, 0, 0.1931], ["F", "4i", 0.4429, 0, 0.1723], ["F", "8j", 0.1404, 0.2632, 0.5904]]}}, "values": {"formation_energy_eV_per_atom": -2.925, "energy_above_hull_meV_per_atom": 0, "band_gap_eV": 3.98, "gap_is_direct": false, "least_direct_gap_eV": 4.01, "density_g_per_cm3": 3.19, "volume_Å3_per_atom": 14.89, "magnetic_order": "antiferromagnetic", "kind_of_order_is_decided_in_this_method": true, "net_moment_μB_per_formula_unit": 0.0, "dimensions_of_bonding": 3, "is_polar": false, "nearest_neighbours_Å": {"Fe–F": 1.9, "K–F": 2.62}, "neighbours": {"K1 and K2": "10 F at 2.62 to 3.02 Å [more F from 3.44 Å]", "Fe": "6 F at 1.90 to 2.02 Å [FeF₆ octahedron, angles 85 to 98°]", "F1": "2 Fe at 2.02 Å (180° apart) and 4 K (2 at 2.95 and 2 at 3.02 Å)", "F2, F3 and F4": "1 Fe at 1.90 to 1.94 Å and 4 K at 2.62 to 2.90 Å"}, "shortest_distances_of_other_pairs_Å": {"K–K": 3.41, "K–Fe": 3.49}, "lowest_mixture_of_other_formulas": [{"formula": "K3FeF6", "space_group": "P2_1/c", "share_of_atoms": 0.625, "formation_energy_eV_per_atom": -2.945, "structure_is_by_analogy": true}, {"formula": "KFeF4", "space_group": "Cmcm", "share_of_atoms": 0.375, "formation_energy_eV_per_atom": -2.843, "structure_is_from": "the Materials Project"}], "energy_above_that_mixture_meV_per_atom": -19}, "measured": ["Measured at 296 K: a = 13.092 Å, b = 5.731 Å, c = 7.311 Å and β = 118.24° (Powder Diffraction, 2014; COD 1513882). The relaxed volume is 1.4% smaller. In the measured cell, the relaxed fractional coordinates put every atom within 0.11 Å of its measured place.", "Measured on K2FeF5 (orthorhombic, Pn2_1a, Pna21): density 3.16 g/cm³ (measured density).", "Measured: volume 15.10 Å³/atom (296 K, diffraction)."], "notes_on_the_results": {"notes": ["Through its 6 F, Fe shares corners with 2 Fe (Fe–F–Fe 180°). That count leaves out K.", "Another structure of this formula, a measured one (COD 1513881) in space group Pnma, lies 3 meV per atom above the crystal, which counts as a tie, and has nearly the same volume.", "The relaxed crystal is itself among the listed phases, one from the Materials Project, and the Materials Project or the COD lists a sample in its space group.", "Occupations of the d shells' natural orbitals, out of 1 for each spin, with U = 2.5 eV on Fe: Fe, majority 1.00 × 2, 0.99 × 3 and minority 0.21, 0.20, 0.09 × 2, 0.08.", "The band gap is indirect, from a point near k = (0, 0.62, 0) to the zone-boundary point k = (0, 0, 0.5). The least direct gap lies at a point near k = (1, 0.22, 0). Here k is in the reciprocal axes of the conventional cell."]}, "run_times": {"relaxation_and_ground_state": ["r²SCAN+U single point, 13 runs (spin-polarised): from 3 s (16 atoms, 36 k-points) to 16 s (16 atoms, 200 k-points) on 16 vCPUs, summing to 2.1 min.", "r²SCAN+U single point, 7 runs (16 atoms): from 9 s (48 k-points, light settings) to 21 s (48 k-points, spin-polarised) on 4 vCPUs, summing to 97 s.", "r²SCAN+U relaxation (16 atoms, 36 k-points, spin-polarised, 6 steps): 20 s on 4 vCPUs (Intel Xeon 6975P-C).", "r²SCAN+U relaxation (16 atoms, 48 k-points, spin-polarised, 5 steps): 20 s on 16 vCPUs (AMD EPYC).", "r²SCAN+U single point with band energies, 2 runs (16 atoms, 200 k-points, spin-polarised): 38 s (bands at 72 k-points) and 46 s (bands at 92 k-points) on 16 vCPUs (AMD EPYC).", "Together these used 69 vCPU-minutes."]}}